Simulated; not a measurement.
{"formula": "CuAlSe2", "space_group": "I-42d", "property": "barrier to an ion's migration", "of": {"ion": "Cu", "charge": 1, "mechanism": "interstitial", "path": "the easiest"}, "method": {"name": "HSE06 in a supercell, on paths from nudged elastic bands in the learned potential PET-MAD", "program": "The DFT code, with UPET 0.3.1 and ASE 3.30 for the paths", "known_error": "In our tests on 21 barriers of charged defects in insulators, nearly all of them vacancies, HSE06 missed the measured one by 0.16 eV on average and was too low in 17, where r²SCAN missed by 0.13 eV."}, "notes": ["The barrier is the least energy, above the lowest form of one isolated interstitial, at which the hops that were found join into an endless path. The energy to make the interstitial, its binding to other defects, and zero-point motion are left out.", "The supercell has 64 atoms and repeats every 11.2 Å, with the crystal's lattice held. The interstitial is made by adding Cu⁺, against a uniform background charge, so no polaron goes with it. The lattice is r²SCAN's, and HSE06's own could give another barrier. The potential has no notion of charge, so its own energies may be those of another charge.", "The potential's own values, the hops' lengths and the size corrections come from structures that the learned potential PET-MAD relaxed and DFT didn't. The potential was trained on r²SCAN, and has no notion of charge.", "Each energy has its own size correction, for the strain between the defect and its periodic copies, which the potential finds in a cell of 320 atoms.", "HSE06 samples the supercell's whole zone with one special k-point.", "Fixed settings of the search for hops, unless a run says otherwise: BFGS relaxes the defect's forms to 0.015 eV/Å or for 150 steps, whichever comes first. A band starts with 5 to 9 images between its ends, and has springs of 1 eV/Å² and the improved tangent. FIRE moves it to 0.3 eV/Å or for 25 steps, and then, with its top image climbing and looser limits for the others, to 0.04 eV/Å or for 80 steps. A band that passes a resting place is split there. A top image that hasn't settled is then moved on its own, by BFGS. A hop is given up if its ends relax to other places, if over 0.12 eV/Å is left on its top image, or if an atom jumps over 2.2 Å between images. In a larger cell BFGS relaxes each form and saddle to 0.01 eV/Å or for 110 steps, with a saddle kept from moving along its band. Any band still running 120 minutes into the search is stopped, and so is any relaxation at 180 minutes.", "Fixed settings of DFT's correction of a hop: it takes up to 10 quasi-Newton steps, which start from the potential's force constants and move no atom over 0.2 Å. They end once the next is predicted to change the energy by under 0.02 eV, or 0.06 after the last that is allowed, and that change is added. A saddle whose first forces reach 0.15 eV/Å (rms) is also tested by a step off it, if any step is left. HSE06 takes its own such steps after the semilocal functional's, from that one's geometry and force constants wherever it has settled the cell.", "The remaining notes are on the crystal's structure and ground state.", "r²SCAN puts Cu's and Ag's filled d levels too high, so such a compound's gap is typically 0.6 to 1.1 eV too narrow, and can close."], "caution": "Some of these results are doubtful; see the notes after them.", "structure": {"cell": {"a": 5.595, "c": 11.049}, "sites": [["Cu", "4a", 0, 0, 0], ["Al", "4b", 0, 0, 0.5], ["Se", "8d", 0.2526, 0.25, 0.125]], "relaxed_in": "r²SCAN", "starting_structure": "a measured one from the Crystallography Open Database"}, "values": {"barrier_eV": 0.13, "path_crosses_the_crystal": "along a, or along a like direction in a separate row", "hops_calculated_in_DFT": [{"between": "form A and form C", "length_Å": 2.3, "saddle_above_the_lowest_form_eV": 0.13}], "energy_above_the_lowest_form_eV": {"form A": 0.0, "form C": 0.13}, "neighbours_of_the_moving_ion": {"at_the_limiting_saddle": "3 Se at 2.49 to 2.64 Å, 2 Al at 2.60 to 2.96 Å and 2 Cu at 2.41 Å", "nearest_other_atom_there": "Se at 3.01 Å", "nearest_Se_there_had_they_not_moved": "2.41 to 2.63 Å"}, "size_correction_in_the_barrier_eV": 0.0, "by_the_learned_potential_alone": {"barrier_eV": 0.24, "energies_along_the_limiting_hop_without_size_correction_eV": [0.0, 0.08, 0.16, 0.19, 0.22, 0.24, 0.24], "limiting_hop_bows_by_Å": 0.0}}, "ground_state": {"method": "r²SCAN", "program": "dft", "energy_above_hull_meV_per_atom": 0, "magnetic_order": "none"}, "notes_on_the_results": {"notes": ["As the potential relaxes it, without DFT, the interstitial can rest in several forms. Form A is at (0.00, 0.00, 0.75), with 4 Se at 2.48 to 2.53 Å and 3 Al at 2.82 to 2.91 Å. Form B, which is 0.23 eV higher, is a pair of Cu atoms 2.41 Å apart, in place of one on a site of Cu. Form C, which is 0.23 eV higher, is at (0.25, 0.29, 0.38), with 2 Al at 2.64 Å, 6 Se at 2.68 to 2.98 Å and 2 Cu at 2.39 Å.", "For comparison, r²SCAN by the DFT code puts the limiting saddle 0.10 eV above the same form of the interstitial, with the same correction for the cell's size, where HSE06 has 0.13. The semilocal functional's forces were already small for the interstitial and the saddle, which it left as the potential had relaxed them.", "On the interstitial as the potential had relaxed it, HSE06 found forces of 0.13 eV/Å (rms), and took 1 step, which moved atoms by up to 0.09 Å. On the saddle as the potential had relaxed it, HSE06 found forces of 0.14 eV/Å (rms), and took 1 step, which moved atoms by up to 0.07 Å.", "HSE06's barrier was sought only for the easiest path. In the semilocal functional, the easiest path takes 0.11 eV, and joining hops into one network in all three directions takes 0.22 eV without a size correction, by a calculation that rests partly on structures which only the potential relaxed.", "In the supercell the potential has 0.24 eV for the saddle that limits its own easiest path, and on the same structures, with no atom moved, a second potential, PET-OMat, has 0.10 eV.", "The search follows a limited number of forms and hops, and can miss a lower path. Of 7 candidate hops, 3 were followed to a saddle."]}, "run_times": {"this_property": ["HSE06 single point, 7 runs: from 11 s (8 atoms, 32 k-points) to 1.9 min (65 atoms, 1 k-point, charged cell) on 16 vCPUs (AMD EPYC), summing to 9.2 min.", "r²SCAN single point, 4 runs: from 6 s (8 atoms, 32 k-points) to 33 s (65 atoms, 1 k-point, charged cell) on 4 vCPUs (AMD EPYC), summing to 97 s.", "The learned potential PET-MAD, relaxations and nudged elastic bands for an interstitial's hops (65 atoms, at least 3 paths, minima and saddles relaxed again with 321 atoms): 2.4 min on 16 vCPUs (Intel Xeon).", "The learned potential PET-MAD, finite-difference Hessian to precondition DFT's steps, 3 runs (65 atoms): 61 to 67 s each on 4 vCPUs (AMD EPYC), summing to 3.2 min.", "Together these used 3.4 vCPU-hours."]}}